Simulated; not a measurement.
{"property": "core-level binding energies and their shifts (XPS)", "surface": "bare GaN(10-10)", "species": "N2H4 (hydrazine), adsorbed whole. 2 of its N are each bonded to 1 Ga of the surface. It donates 2 hydrogen bonds.", "structure_from": "r²SCAN+rVV10 in our DFT code relaxed it, after a search with a learned potential. It's the lowest structure found in which the adsorbate stays whole, and its reactions, which may lead lower, weren't searched for. In that functional it lies at -2.15 eV from the clean slab and the free adsorbate.", "series": ["Core levels after adsorption of N2H4 on the bare nonpolar faces of hexagonal semiconductors, changing the compound"], "slab": "The slab was cut from the bulk crystal, with 4 bilayers and a bare, relaxed back. The lowest 2 are held. Here its cell has 48 Ga, 50 N and 4 H in all, on 0.99 nm², which makes 1.01 of the added species per nm².", "definition": "A binding energy is the energy that takes one electron out of that atom's core shell, with the other electrons relaxed and the nuclei held, as in the main line of an X-ray photoelectron spectrum (XPS). It counts from the clean face's vacuum level, with the substrate's own lines held where they are on the clean face, as spectra are aligned in practice. A measured spectrum counts from the sample's Fermi level, and so lies several eV lower, so it's the distances between the lines here, the substrate's included, that compare with one. A shift is this line less the other, so that a positive one is a higher binding energy. Its initial-state part is the change in the depth of the shell's Kohn–Sham level without a hole, and its final-state part is the rest, which is negative where the hole is better screened. Satellites, multiplets and vibrations are left out.", "method": "Plane-wave PAW DFT in VASP 6.6.1, in r²SCAN, HSE06 and PBEsol, all on that one structure, with a cutoff of 450 eV, real-space projectors, Gaussian smearing of 0.05 eV, the Γ point, and the Coulomb kernel cut off across the vacuum. The PAW files are Ga_d, N_GW and H. Each energy is the difference of two self-consistent total energies, with and without the hole (ΔSCF). The hole is spherical and has no spin, and the rest of the core is frozen. The runs have no spin. The electron leaves the slab. Our own classical correction turns the thin slab, with a hole in every cell, into a thick solid with one hole. It treats the hole as a charge in a layered dielectric (after Komsa and Pasquarello, Phys. Rev. Lett. 110, 095505, 2013), whose permittivity is the slab's own answer to a field in r²SCAN. With a hole the bands' fillings are held, with few or no empty bands, so VASP's warnings of too few bands and of their order are expected. The energy is minimised until a step gains under 3 meV, or for at most 16 steps (twice, if those still gain over 30), in PBEsol from the ground state's orbitals, and then in each other functional from the last one's. That aims at the state which grows out of the ground state, though where the hole pulls an empty level down, electrons can drift into it. Charges are Bader's, from critic2, and count the hole's own. They're only a rough guide to a shift, since a hole makes its atom's basin swell, and the border between two atoms of one element moves easily. So a species' gain of Bader electrons overstates what the hole draws from the slab, most of all where its atom is bonded to the surface. A bond here is a distance within about 0.4 Å of the sum of two covalent radii.", "scale": "The calculation gives only differences, so each functional is made to match one measured line of each element, which no shift depends on: N 1s at 405.52 eV in NH3 gas (as given by Jana and Herbert, 2023); Ga 2p3/2 at 1116.4 eV from the Fermi level in gallium (as given by the X-Ray Data Booklet), with HSE06 made to match r²SCAN on GaMe3 gas instead. ", "known_errors": "Our lab check was on OH, water and small molecules on oxides, half of them on TiO₂. r²SCAN missed 14 measured shifts between two lines of one element in one sample by 0.30 eV on average, or 11% of their mean size (HSE06 by 0.31 eV and PBEsol by 0.29 eV), and by 1.1 at most, and had the right sign in 14 of the 14 of 0.2 eV or more. It missed 4 distances between lines of unlike elements by 0.34 eV on average, or 0.16% (HSE06 by 0.26 eV and PBEsol by 0.53 eV), and by 0.5 at most. That met our own marks. It had no case like this one, with such a species on this sort of substrate, so these values' errors may be larger. The scale of Ga is set in a metallic crystal, and carries over to other materials less well. On such scales r²SCAN's binding energies of gases were off from measurements by -0.1 to +0.1 eV for Sn, -1.2 to -0.3 eV for Ti, -1.1 to -0.3 eV for Cr, +0.3 to +0.4 eV for Fe and +0.2 to +0.9 eV for Co (at most 0.3%), and no other element was tested. A distance between such a line and another element's has that error too, and shifts between like compounds should be surer. On the molecules by which we chose the PAW files, r²SCAN's shifts differed on average from those of all-electron PySCF, whose whole core relaxes, by 0.04 eV for N (1%; 8 molecules; 0.02 eV in the final-state part alone) and 0.04 eV for Ga (2%; 4 molecules; 0.29 eV in the final-state part alone). In tests on a few insulators and semiconductors, a line moved by 0.03 eV on average and 0.16 at most with the holes twice as far apart, at the same coverage (21 holes, in PBEsol); by 0.03 eV on average and 0.10 at most with a thicker slab (9 holes, in PBEsol); by 0.01 eV on average and 0.08 at most with a finer k-mesh (15 holes, in PBEsol); by 0.03 eV on average and 0.13 at most with a cutoff of 600 eV and exact projectors (9 holes, in r²SCAN). Between our thin slabs of one compound, the distance of the substrate's own lines from each other varies by up to about 0.4 eV (0.7 in SrTiO₃). No shift of a surface species from a free molecule was checked against measurements, and such a one also has the error of the face's vacuum level. The lines are for this coverage, and include the field of the species in the other cells. In three PBEsol tests outside metals, a quarter of the coverage moved a line by 0.14 to 0.37 eV, or 14 to 27% of the species' change to the vacuum level. A line also depends on its structure: bonds 0.02 Å shorter moved one molecule's Hf 4f by 0.22 eV.", "substrate": {"about": "Its own lines are of a hole on one atom near the clean slab's middle, which is only 5 Å under its outermost atoms, moved by their initial-state shifts to the mean of that element's atoms there.", "binding_energy_eV": {"Ga 2p3/2": {"r²SCAN": 1121.56, "HSE06": 1121.52, "PBEsol": 1121.49}, "N 1s": {"r²SCAN": 401.79, "HSE06": 401.79, "PBEsol": 402.08}}, "electronic_permittivity_in_the_slab's_middle_in_r²SCAN": 6.0, "change_of_the_vacuum_level_from_the_clean_face's_in_r²SCAN_eV": -1.41}, "lines": [{"line": "N 1s", "atom": "N1", "which_is": "N in N2H4, bonded to 2 H and N, and to Ga of the surface", "atoms_like_it_with_itself": 2, "bond_lengths_ang": {"H": [1.01, 1.05], "N": [1.47], "surface Ga": [2.18]}, "hydrogen_bonds": ["donated to N, 1.91 Å from the H"], "height_over_the_clean_face's_outermost_heavy_atom_ang": 1.6, "binding_energy_eV": {"r²SCAN": 406.44, "HSE06": 406.49, "PBEsol": 406.43}, "shifts": [{"from": "the substrate's own line", "eV": {"r²SCAN": 4.65, "HSE06": 4.71, "PBEsol": 4.35}, "initial-state_part_in_r²SCAN_eV": 3.21, "final-state_part_in_r²SCAN_eV": 1.44}, {"from": "free N2H4's N bonded to 2 H and N", "eV": {"r²SCAN": 0.48, "HSE06": 0.5, "PBEsol": 0.43}, "initial-state_part_in_r²SCAN_eV": 3.09, "final-state_part_in_r²SCAN_eV": -2.61}], "in_r²SCAN": {"bader_charge_without_and_with_the_hole_e": [-0.9, -0.97], "species'_gain_of_bader_electrons_with_the_hole": 0.34, "correction_for_the_hole's_images_already_included_eV": 3.28}}, {"line": "Ga 2p3/2", "atom": "Ga2", "which_is": "surface Ga bonded to 3 N, and to N of the species", "atoms_like_it_with_itself": 2, "bond_lengths_ang": {"N": [1.84, 1.92, 1.94], "species N": [2.18]}, "height_over_the_clean_face's_outermost_heavy_atom_ang": -0.1, "binding_energy_eV": {"r²SCAN": 1121.97, "HSE06": 1121.97, "PBEsol": 1121.87}, "shifts": [{"from": "the substrate's own line", "eV": {"r²SCAN": 0.41, "HSE06": 0.46, "PBEsol": 0.38}, "initial-state_part_in_r²SCAN_eV": 0.28, "final-state_part_in_r²SCAN_eV": 0.13}], "in_r²SCAN": {"bader_charge_without_and_with_the_hole_e": [1.58, 1.88], "correction_for_the_hole's_images_already_included_eV": 3.03}}], "agreement_of_the_functionals": {"shifts_whose_sign_they_agree_on": 3, "shifts_whose_sign_they_disagree_on": 0, "their_mean_span": "0.17 eV, or 9% of the shifts' mean size"}, "clean_face's_top_atoms'_binding_energies_in_r²SCAN_eV": ["N bonded to 3 Ga, 0.0 Å deep: 400.98", "Ga bonded to 3 N, 0.3 Å deep: 1122.21", "Ga bonded to 4 N, 0.8 Å deep: 1121.22", "N bonded to 4 Ga, 0.9 Å deep: 402.21"], "structure": {"about": "In Å, with z along the outward normal. The atoms with lines are numbered, and the rest of the species and the slab's nearest atoms follow.", "cell_ang": [[10.845, 0.0, 0.0], [-4.937, 9.095, 0.0], [0.0, 0.0, 22.0]], "atoms": ["N1 0.00 0.00 0.00", "Ga2 1.47 2.01 -1.73", "N 1.29 0.70 0.00", "H 0.17 -1.01 -0.25", "H -0.41 0.06 0.93", "H 2.05 0.01 -0.25", "H 1.46 1.08 0.93", "N 0.65 3.65 -1.59", "N 0.34 -2.36 -1.59", "N 3.08 -0.87 -1.59", "N 0.50 0.62 -2.64", "N 3.27 2.13 -2.46", "Ga -1.20 0.57 -1.73", "Ga 1.42 -1.08 -2.55", "Ga -1.03 3.44 -2.41", "Ga 1.74 4.95 -2.40", "Ga 0.17 1.23 -4.42", "Ga 4.22 0.44 -2.41", "Ga -1.37 -2.60 -2.41", "Ga 2.95 2.72 -4.37", "Ga 4.29 3.60 -1.88", "N -2.27 -0.88 -2.46", "N -2.12 2.15 -1.59", "Ga 1.18 -3.96 -1.88", "Ga 3.97 -2.44 -1.88", "N -0.75 2.93 -4.36"]}, "run_times": ["the ground state of a slab in VASP, in PBEsol and then r²SCAN and then HSE06, with its answer to a field (102 atoms): 1,521 s on 16 vCPUs (Intel Xeon).", "a core hole of a slab in VASP, in PBEsol and then r²SCAN and then HSE06, 2 runs (102 atoms): 1,139 to 1,246 s each on 16 vCPUs (AMD EPYC, Intel Xeon)."]}